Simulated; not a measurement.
{"formula": "CaTeO3", "space_group": "P2_1/c", "property": "elastic stiffness", "method": {"name": "r²SCAN, from the stresses under strains of about 1% with the atoms relaxed, at 0 K", "program": "dft", "known_error": "In our tests of r²SCAN on semiconductors and insulators without moments, the bulk modulus was typically 6% from the measured one (167 crystals), and the shear modulus 4%, mostly too high (57)."}, "notes": ["The constants are the independent ones, in Voigt's notation, with x along a and y in the plane of a and b.", "The first three moduli are a polycrystal's, as Hill's means of Reuss's and Voigt's bounds, and they give the sound speeds and the Debye temperature. The hydrostatic bulk modulus is a single crystal's, in the limit of zero pressure. The minimum conductivity is Cahill's estimate of what vibrations alone would carry in the same solid fully disordered, at high temperature, and isn't the crystal's.", "An elastically stable crystal can still have unstable vibrations.", "The values leave out spin–orbit coupling.", "The remaining notes are on the crystal's structure and ground state.", "A real form can lie above another if it is made at high pressure or temperature. DFT can also misrank two forms, as r²SCAN puts rutile above anatase, and hcp Co above bcc.", "The gap in r²SCAN is typically 20 to 30% too narrow, by our tests."], "caution": "Some of these results are doubtful; see the notes after them.", "structure": {"cell": {"a": 8.51, "b": 5.687, "c": 22.642, "beta": 110.7}, "sites": [["Ca", "4e", 0.0046, 0.1551, 0.3163], ["Ca", "4e", 0.021, 0.2304, 0.0587], ["Ca", "4e", 0.2963, 0.1709, 0.2237], ["Te", "4e", 0.2566, 0.6618, 0.336], ["Te", "4e", 0.3093, 0.2467, 0.4875], ["Te", "4e", 0.3263, 0.7329, 0.1255], ["O", "4e", 0.0771, 0.7405, 0.8589], ["O", "4e", 0.1473, 0.5846, 0.6292], ["O", "4e", 0.154, 0.0707, 0.7757], ["O", "4e", 0.193, 0.0082, 0.0082], ["O", "4e", 0.1631, 0.0216, 0.4976], ["O", "4e", 0.2079, 0.6023, 0.7744], ["O", "4e", 0.2367, 0.046, 0.6454], ["O", "4e", 0.245, 0.2753, 0.4006], ["O", "4e", 0.4689, 0.6582, 0.7046]], "relaxed_in": "r²SCAN", "starting_structure": "a measured one from the Crystallography Open Database"}, "values": {"bulk_modulus_GPa": 29.1, "shear_modulus_GPa": 20.1, "young_modulus_GPa": 49.1, "poisson_ratio": 0.22, "elastically_stable": true, "elastic_constants_GPa": {"C11": 29.6, "C12": 16.1, "C13": 14.8, "C22": 98.9, "C23": 17.8, "C33": 75.2, "C44": 24.7, "C55": 18.9, "C66": 16.0, "C15": -4.0, "C25": 6.4, "C35": -9.9, "C46": -2.5}, "density_g_per_cm3": 4.19, "hydrostatic_bulk_modulus_GPa": 24.7, "bulk_modulus_bounds_GPa": [24.7, 33.5], "shear_modulus_bounds_GPa": [18.0, 22.3], "universal_anisotropy_index": 1.5, "bulk_over_shear_modulus": 1.44, "young_moduli_along_x_y_z_GPa": [24.4, 83.3, 62.3], "linear_compressibilities_along_x_y_z_per_TPa": [29.2, 3.32, 7.97], "longitudinal_sound_speed_km_per_s": 3.65, "transverse_sound_speed_km_per_s": 2.19, "mean_sound_speed_km_per_s": 2.43, "debye_temperature_K": 280, "minimum_lattice_thermal_conductivity_W_per_m_K": 0.67}, "ground_state": {"method": "r²SCAN", "program": "dft", "energy_above_hull_meV_per_atom": 15, "magnetic_order": "none"}, "notes_on_the_results": {"notes": ["The crystal is so anisotropic that its polycrystal's bulk modulus, and what follows from that, is only a rough guide.", "The remaining notes are on the crystal's structure and ground state.", "The crystal lies 15 meV per atom above another structure of this formula, in space group P4_3."]}, "run_times": {"this_property": ["r²SCAN relaxation in a fixed cell for the elastic constants, 9 runs (60 atoms, 24 k-points): from 44 s (4 steps) to 2.3 min (8 steps) on 16 vCPUs (AMD EPYC), summing to 13 min."]}}